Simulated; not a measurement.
{"formula": "EuAgMo2O8", "space_group": "I-4", "property": "Mössbauer parameters", "of": {"nucleus": "151Eu"}, "method": {"name": "r²SCAN", "program": "dft", "known_error": "In our tests its isomer shifts missed 26 measured ones by 1.3 mm/s on average, of a range of 14."}, "notes": ["The parameters are for atoms at rest. Velocities are for the γ ray of 21.54 keV. The coupling is eQVzz, for the ground level's tabulated quadrupole moment Q of +903 mb (Stone, IAEA, INDC(NDS)-0833, 2021).", "The isomer shift is against EuF₃, from the density at the nucleus by a straight line that is fitted to the measured shifts of 26 sites. It spreads the shifts of Eu(II) about half as widely again as they are measured. For Eu(III) it has held only in oxides and a fluoride. Beside Cl and Br, r²SCAN left that ion partly divalent, and its shift 4 mm/s too low. We haven't compared this nucleus's calculated couplings with measured ones.", "Spin–orbit coupling is left out, which can move the gradients at and beside Eu. In our tests it moved some heavy elements' by next to nothing, and Bi's in Bi₂Se₃ by over half.", "The gradients are those of the magnetic state, whose order, uneven filling of the orbitals or slight distortion can give a site a gradient or an asymmetry that the structure's symmetry forbids.", "The remaining notes are on the crystal's structure and ground state.", "r²SCAN puts Eu's filled 4f levels too high, which narrows the gap of a compound of divalent Eu or closes it, and its volume can be 5% too small. It also binds trivalent Eu too weakly, by about 0.6 eV for each Eu atom beyond its usual error, in our test against measurement.", "Beside the open 4f shell of trivalent Ce, Eu or Yb, the gap in r²SCAN usually opens at the 4f levels, and was 4 to 8 times too narrow in our tests on five oxides.", "r²SCAN can choose the wrong magnetic order, or give one to a crystal that really has none."], "caution": "The crystal's structure or ground state is in some doubt; see the notes after the results.", "structure": {"cell": {"a": 5.272, "c": 11.392}, "sites": [["Ag", "2a", 0, 0, 0], ["Eu", "2c", 0, 0.5, 0.25], ["Mo", "2b", 0, 0, 0.5], ["Mo", "2d", 0, 0.5, 0.75], ["O", "8g", 0.1449, 0.238, 0.4118], ["O", "8g", 0.1573, 0.7394, 0.8326]], "relaxed_in": "r²SCAN", "starting_structure": "a guess, made by putting other elements into another crystal's structure, and relaxing or resizing it with learned potentials"}, "values": {"sites": {"Eu": {"isomer_shift_mm_per_s": -0.5, "quadrupole_coupling_mm_per_s": null}}}, "ground_state": {"method": "r²SCAN", "program": "dft", "energy_above_hull_meV_per_atom": 0, "magnetic_order": "ferromagnetic"}, "notes_on_the_results": {"notes": ["At Eu the calculation gives a quadrupole coupling eQVzz of −9.17 mm/s, from Vzz = −7.30 along c and η = 0, with Vzz in 10²¹ V/m².", "No quadrupole coupling is given as a value, since the f shell isn't half full, and this calculation can't be relied on for which of its orbitals are filled.", "No hyperfine field is given, since in our tests at Eu and Gd its contact part was 3 to 8 times the whole measured field.", "The remaining notes are on the crystal's structure and ground state.", "Its Eu has a moment of about 6 μB, which marks it as trivalent, or nearly so. The real trivalent ion has no moment in its ground state, since its orbital moment, which is left out here, cancels its spin. r²SCAN also puts its one empty majority-spin 4f level at or just above the Fermi level, which closes any real gap or makes it far too narrow."]}, "run_times": {"this_property": ["r²SCAN single point with electric field gradients (12 atoms, 8×8×8 k-mesh, spin-polarised): 62 s on 16 vCPUs (Intel Xeon)."]}}